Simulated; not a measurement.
{"formula": "PbSe", "space_group": "Cmcm", "property": "lattice thermal conductivity", "of": {"temperature_K": 300}, "method": {"name": "harmonic phonons by finite displacements in r²SCAN+rVV10", "program": "Our DFT code for the forces and phonopy 4.13 for the interpolation, with our own scripts for the force constants and sums", "known_error": "In our tests of r²SCAN, 11 of 136 crystals with a measured structure had an imaginary mode, and in 7 crystals whose lowest mode was at 20i to 73i cm⁻¹, VASP's lay within 9 cm⁻¹ of it."}, "notes": ["Wavevectors q are in the reciprocal axes of the conventional cell. After ≡ comes the shortest equivalent one.", "The vibrations are calculated without spin–orbit coupling, which can shift them with such heavy atoms.", "The remaining notes are on the crystal's structure and ground state.", "A real form can lie above another if it is made at high pressure or temperature. DFT can also misrank two forms, as r²SCAN puts rutile above anatase, and hcp Co above bcc.", "Without spin–orbit coupling, the gap in r²SCAN+rVV10 of a compound of Pb, Bi or Po can be far wider than the real one, as it is in PbTe and Bi₂Te₃.", "With spin–orbit coupling a gap in r²SCAN+rVV10 is usually too narrow, so it needn't be nearer the real one than the gap without."], "structure": {"cell": {"a": 4.276, "b": 11.998, "c": 4.431}, "sites": [["Pb", "4c", 0, 0.1284, 0.25], ["Se", "4c", 0, 0.3624, 0.25]], "relaxed_in": "r²SCAN+rVV10", "starting_structure": "a calculated one from the Materials Project"}, "values": {"conductivity_W_per_m_K": null}, "ground_state": {"method": "r²SCAN+rVV10", "program": "our DFT code", "energy_above_hull_meV_per_atom": 35, "magnetic_order": "none"}, "notes_on_the_results": {"notes": ["No conductivity was calculated, since the Boltzmann equation needs every phonon to be real.", "There are imaginary modes at 2 of the 12 wavevectors that were calculated. The lowest calculated mode is 11i cm⁻¹ at the zone-boundary point q = (1, 0, 0) ≡ (0, 1, 0). It has 93% of its kinetic energy on Pb, and moves the atoms mostly along a. Pb moves furthest. So the crystal would probably distort at 0 K, unless zero-point motion prevents it. Heat can make such a structure stable, which harmonic phonons can't show.", "The remaining notes are on the crystal's structure and ground state.", "The crystal lies 35 meV per atom above another structure of this formula, a measured one (COD 9011360) in space group Fm-3m."]}, "run_times": {"this_property": ["Our DFT code, r²SCAN+rVV10 single point, 7 runs (4 atoms, 288 k-points): 10 to 17 s each on 4 vCPUs (AMD EPYC), summing to 1.8 min.", "Our DFT code, r²SCAN+rVV10 single point, 36 runs: from 8 s (8 atoms, 144 k-points) to 27 s (16 atoms, 72 k-points) on 16 vCPUs, summing to 11 min.", "Our DFT code, r²SCAN DFPT permittivity and Born charges with their ground state (4 atoms, 200 k-points, 1,890-point k-mesh for the density and further k-points of its own for the field's response): 3.9 min on 4 vCPUs (AMD EPYC).", "phonopy, phonon spectrum and thermal properties from given force constants (4 atoms): 2 s on 4 vCPUs (AMD EPYC).", "phonopy, phonon density of states from given force constants (4 atoms): 2 s on 4 vCPUs (AMD EPYC).", "Together these used 3.4 vCPU-hours."]}}